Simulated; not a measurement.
{"material": "amorphous SiO₂/largely crystalline HfO₂ with an oxide layer of 75% Pm and 25% Lu", "family": "dipole layers between amorphous silica and largely crystalline hafnia", "design": {"dopant": "Pm", "codopant": "Lu", "share": 25}, "added_cations_1e14_per_cm2": {"Lu": 1.81, "Pm": 5.44}, "method": "Learned potentials made this structure. NEP89 quenched the two films, and PET-MAD relaxed them, and then, with every mass set to 25 u, melted the middle of the stack at 5000 K, held it at 3200 K for 4.5 ps, cooled it to 1400 K in 9 ps and then to 100 K, and relaxed it. r²SCAN in our DFT code at 500 eV (PAW, Γ point, dipole correction) then relaxed it for up to 12 steps, towards 0.12 eV/Å. Atoms tagged 0 stayed where the potentials put them, and those tagged 2 moved as one body. The undoped stacks' and crystalline oxides' values were calculated beforehand in our DFT code, with the same PAW files. A threshold shift is the vacuum step of a blank, which is the same stack with a layer of HfO₂, less this stack's. The learned potential is poor for open 4f shells, so it melted La in place of Pm, and only the DFT relaxation tells the two apart. There Pm is trivalent, with its 4f electrons held in the core, so their levels are left out of the gap.", "check_against_measurements": "This method missed its check: for six elements, differences between mean shifts were 0.32 V off, where 0.25 was allowed and predicting no change gives 0.44. That supports a large change's direction, and not its size. The other quantities are unchecked. No measured shift was compared for Lu. No measured shift was compared for Pm.", "limits": "There is no silicon channel, gate metal or fixed charge, and the layer was put at the interface by hand. The potentials have no explicit long-range electrostatics. PET-MAD's energies favour large dipoles more than r²SCAN's do, so it probably exaggerates differences between layers. The slab's free faces can set its gap. The melt's height is fixed by an assumed volume for each oxide, which the added thickness mostly repeats.", "note": "This is one small glass. Its step scatters from glass to glass by 0.6 to 1.2 V, depending on the layer, so only the mean of many is a prediction. A state's shares are as our DFT code divides it among the atoms, and another division would give other shares.", "caution": "Some of these results are doubtful; see the notes after them.", "zero_of_the_shifts": "The blank only adds HfO₂ to HfO₂, which should shift nothing, yet its vacuum step lies 0.26 ± 0.05 V from that of the stack with no layer, for an unknown cause. So the zero of these shifts is unsure by about that much, and those from the blank were mostly more negative than the measured ones.", "threshold_shift_of_all_cells_V": {"mean": -0.465, "standard_error": 0.071, "cells": 128, "mean_from_the_stack_with_no_layer": -0.201}, "r2SCAN": {"vacuum_step_hafnia_less_silica_eV": -0.605, "slab_gap_eV": 4.37, "highest_filled_state_shares": {"Si": 0.0, "O": 0.95, "Hf": 0.05, "Lu": 0.0, "Pm": 0.0}, "lowest_empty_state_shares": {"Si": 0.09, "O": 0.61, "Hf": 0.07, "Lu": 0.01, "Pm": 0.22}, "threshold_shift_V": -0.767, "largest_force_left_eV_per_angstrom": 0.075, "dopants": {"Lu": {"effective_coordination_number": 5.78, "oxygen_bond_angstrom": 2.22, "share_of_its_oxygens_on_Si": 0.27, "share_of_its_oxygens_on_Hf": 0.73}, "Pm": {"effective_coordination_number": 5.53, "oxygen_bond_angstrom": 2.375, "share_of_its_oxygens_on_Si": 0.55, "share_of_its_oxygens_on_Hf": 0.62}}, "Si_O_Si_bridges": 40, "oxygens_on_one_Si": 16, "O_O_bonds": 0}, "structure_from_the_learned_potentials": {"cell_angstrom": [10.5, 10.5, 29.0], "elements": "Si Si Si O Si O Si O O O O Si Si Si Si O O Si O Si Si O O Si O Si O O Si O O Si O Si O Si Si O Si Si Si O O O O O O O O Si O O O O Si O O O O O O O O O O O O O O O O O O Hf Hf O O O O O O O O O Hf O O O O O O O O Hf O O O Hf O Hf O O Hf O Hf Hf Hf O O O Hf O O Hf Hf O O Hf O O Hf Hf O O O Hf Hf O O Hf Hf O Hf O O O O Hf Hf O O Hf O O Lu O O O O Lu O Pm O O Pm O Pm O Pm O O O Pm Pm", "tags": "10111100011101110101110110100110100001000111000001010100100100000101011121111211211122212221211122121122112222222211222211212111121121211212122111111111111111111111", "positions_angstrom": [[3.444, 5.814, 11.029], [4.583, 10.281, 6.054], [6.267, 6.923, 11.097], [0.67, 0.591, 11.176], [8.546, 8.443, 11.893], [8.408, 3.944, 10.063], [7.96, 3.932, 8.439], [3.571, 0.845, 5.296], [2.392, 4.998, 7.558], [2.494, 9.18, 11.255], [5.946, 6.986, 9.547], [6.532, 4.183, 14.324], [2.43, 1.911, 5.812], [1.683, 10.13, 10.277], [4.666, 3.018, 10.459], [2.759, 0.649, 9.612], [4.439, 0.126, 7.656], [0.208, 4.117, 15.379], [9.932, 1.533, 7.312], [7.449, 4.256, 11.354], [9.527, 0.829, 11.24], [4.813, 6.537, 11.739], [4.771, 2.489, 8.834], [2.008, 8.107, 15.459], [3.598, 4.226, 10.725], [3.667, 1.329, 8.458], [3.22, 6.473, 9.579], [2.744, 3.464, 5.384], [8.448, 7.494, 6.61], [9.046, 7.824, 13.278], [9.652, 5.362, 15.38], [3.612, 7.319, 6.341], [2.355, 6.261, 12.095], [7.721, 10.218, 5.872], [0.664, 5.128, 5.692], [2.115, 6.365, 8.389], [6.062, 6.389, 8.079], [6.78, 0.961, 13.378], [2.249, 4.91, 5.933], [8.604, 1.15, 8.166], [9.87, 1.815, 5.708], [1.05, 4.102, 13.976], [0.681, 9.244, 9.32], [9.375, 7.758, 10.617], [9.361, 3.34, 5.371], [0.924, 1.578, 5.243], [7.606, 2.42, 7.981], [9.434, 7.773, 7.888], [8.337, 8.736, 5.57], [10.277, 7.873, 9.253], [4.711, 6.505, 7.219], [6.076, 3.688, 10.8], [7.852, 10.403, 7.485], [8.787, 10.012, 11.77], [9.651, 4.77, 6.114], [9.295, 4.494, 7.687], [0.712, 6.542, 9.174], [6.132, 10.405, 5.527], [3.072, 6.178, 5.284], [7.553, 3.93, 12.984], [4.128, 8.732, 5.754], [7.008, 7.414, 7.304], [8.808, 6.131, 5.78], [6.715, 4.896, 8.069], [2.352, 7.602, 7.35], [3.43, 8.894, 15.637], [8.712, 0.802, 5.129], [6.358, 5.519, 15.194], [2.51, 1.845, 7.44], [8.984, 1.026, 9.725], [7.415, 5.865, 11.448], [4.412, 1.877, 11.555], [8.644, 1.619, 23.798], [5.987, 8.169, 18.106], [8.627, 10.414, 19.687], [4.346, 7.051, 17.804], [7.237, 3.132, 15.37], [8.614, 3.37, 21.843], [9.729, 1.633, 20.185], [9.398, 1.949, 12.384], [0.959, 8.605, 23.871], [4.829, 8.453, 20.135], [7.331, 3.82, 17.983], [9.846, 0.214, 14.43], [4.768, 5.107, 22.328], [8.648, 8.611, 23.807], [8.611, 10.358, 21.851], [3.517, 0.356, 13.731], [5.888, 3.361, 22.031], [3.398, 1.612, 23.81], [8.617, 6.869, 21.842], [4.487, 1.592, 20.211], [0.644, 6.864, 22.042], [3.726, 3.39, 19.535], [4.517, 5.12, 20.27], [1.731, 3.104, 19.331], [3.4, 8.602, 23.798], [7.358, 6.86, 23.424], [2.69, 0.548, 18.143], [10.024, 5.115, 22.329], [1.26, 4.217, 16.64], [5.062, 10.055, 17.888], [7.352, 3.365, 23.424], [3.365, 6.841, 21.85], [8.526, 6.965, 19.742], [3.839, 10.229, 19.601], [10.024, 8.61, 22.341], [3.358, 10.364, 21.853], [3.359, 3.352, 21.844], [3.398, 5.098, 23.804], [10.025, 1.613, 22.336], [0.957, 1.613, 23.866], [0.955, 5.113, 23.862], [7.356, 10.362, 23.432], [3.645, 0.285, 16.334], [2.453, 8.776, 19.517], [0.636, 3.363, 22.045], [2.109, 10.359, 23.441], [6.209, 8.608, 23.855], [0.637, 10.36, 22.058], [6.517, 2.121, 17.183], [0.856, 4.779, 18.623], [6.203, 5.112, 23.853], [10.02, 2.639, 15.37], [8.645, 5.119, 23.795], [8.402, 1.618, 14.372], [4.999, 1.658, 13.512], [1.516, 8.458, 13.93], [7.186, 7.863, 16.551], [2.108, 6.855, 23.435], [3.393, 6.811, 19.625], [2.026, 1.299, 15.758], [4.767, 1.612, 22.334], [9.801, 8.622, 20.254], [6.205, 1.618, 23.857], [7.42, 1.446, 18.978], [2.295, 6.521, 15.345], [4.776, 8.606, 22.331], [8.525, 3.232, 19.594], [5.883, 10.362, 22.047], [5.109, 1.431, 15.674], [2.108, 3.359, 23.433], [5.89, 6.857, 22.033], [9.576, 6.774, 18.03], [0.643, 8.373, 18.609], [0.875, 8.571, 16.486], [7.813, 0.748, 16.152], [1.375, 6.527, 19.468], [9.55, 5.074, 20.146], [7.904, 5.683, 16.814], [6.882, 8.29, 11.696], [1.175, 1.482, 13.672], [4.71, 3.038, 17.775], [2.942, 5.048, 18.378], [9.012, 9.142, 15.838], [6.949, 6.369, 18.759], [0.45, 6.344, 13.329], [9.83, 3.467, 18.161], [0.643, 1.612, 17.605], [5.04, 3.671, 13.915], [9.807, 10.147, 18.086], [7.435, 8.826, 19.399], [3.633, 8.621, 12.976], [3.851, 5.097, 16.343]]}, "structure_after_r2SCAN": {"cell_angstrom": [10.5, 10.5, 29.0], "elements": "Si Si Si O Si O Si O O O O Si Si Si Si O O Si O Si Si O O Si O Si O O Si O O Si O Si O Si Si O Si Si Si O O O O O O O O Si O O O O Si O O O O O O O O O O O O O O O O O O Hf Hf O O O O O O O O O Hf O O O O O O O O Hf O O O Hf O Hf O O Hf O Hf Hf Hf O O O Hf O O Hf Hf O O Hf O O Hf Hf O O O Hf Hf O O Hf Hf O Hf O O O O Hf Hf O O Hf O O Lu O O O O Lu O Pm O O Pm O Pm O Pm O O O Pm Pm", "tags": "10111100011101110101110110100110100001000111000001010100100100000101011121111211211122212221211122121122112222222211222211212111121121211212122111111111111111111111", "positions_angstrom": [[3.432, 5.715, 10.977], [4.583, 10.281, 6.054], [6.272, 6.861, 11.107], [0.724, 0.448, 11.174], [8.579, 8.314, 11.878], [8.408, 3.9, 10.049], [7.96, 3.932, 8.439], [3.571, 0.845, 5.296], [2.392, 4.998, 7.558], [2.587, 9.005, 11.002], [5.961, 6.972, 9.554], [6.477, 3.854, 14.21], [2.43, 1.911, 5.812], [1.719, 10.044, 10.198], [4.653, 2.984, 10.431], [2.731, 0.648, 9.58], [4.439, 0.126, 7.656], [0.257, 3.804, 15.096], [9.932, 1.533, 7.312], [7.408, 4.2, 11.3], [9.577, 0.7, 11.19], [4.798, 6.451, 11.716], [4.771, 2.489, 8.834], [1.998, 7.71, 15.193], [3.52, 4.123, 10.717], [3.667, 1.329, 8.458], [3.258, 6.407, 9.54], [2.744, 3.464, 5.384], [8.448, 7.494, 6.61], [9.099, 7.654, 13.24], [9.699, 5.048, 15.058], [3.612, 7.319, 6.341], [2.324, 6.17, 12.002], [7.721, 10.218, 5.872], [0.664, 5.128, 5.692], [2.115, 6.365, 8.389], [6.062, 6.389, 8.079], [6.836, 0.742, 13.142], [2.249, 4.91, 5.933], [8.604, 1.15, 8.166], [9.87, 1.815, 5.708], [1.052, 3.778, 13.671], [0.638, 9.229, 9.258], [9.383, 7.629, 10.592], [9.361, 3.34, 5.371], [0.924, 1.578, 5.243], [7.606, 2.42, 7.981], [9.434, 7.773, 7.888], [8.337, 8.736, 5.57], [10.276, 7.841, 9.244], [4.711, 6.505, 7.219], [6.007, 3.786, 10.689], [7.852, 10.403, 7.485], [8.843, 9.873, 11.689], [9.651, 4.77, 6.114], [9.295, 4.494, 7.687], [0.718, 6.518, 9.163], [6.132, 10.405, 5.527], [3.072, 6.178, 5.284], [7.48, 3.748, 12.87], [4.128, 8.732, 5.754], [7.008, 7.414, 7.304], [8.808, 6.131, 5.78], [6.715, 4.896, 8.069], [2.352, 7.602, 7.35], [3.387, 8.545, 15.354], [8.712, 0.802, 5.129], [6.263, 5.173, 15.096], [2.51, 1.845, 7.44], [9.015, 0.98, 9.704], [7.42, 5.803, 11.458], [4.486, 1.775, 11.443], [8.723, 1.184, 23.446], [6.065, 7.783, 17.749], [8.712, 10.015, 19.345], [4.44, 6.616, 17.428], [7.273, 2.82, 15.202], [8.692, 2.934, 21.492], [9.832, 1.208, 19.832], [9.457, 1.823, 12.324], [1.038, 8.17, 23.52], [4.933, 8.025, 19.773], [7.362, 3.428, 17.771], [9.938, -0.066, 14.229], [4.847, 4.672, 21.976], [8.726, 8.176, 23.456], [8.69, 9.923, 21.5], [3.512, 0.04, 13.515], [5.967, 2.925, 21.68], [3.477, 1.176, 23.458], [8.696, 6.434, 21.491], [4.558, 1.173, 19.853], [0.722, 6.428, 21.691], [3.766, 2.978, 19.209], [4.62, 4.686, 19.921], [1.775, 2.681, 18.967], [3.478, 8.167, 23.446], [7.436, 6.425, 23.072], [2.677, 0.093, 17.859], [10.103, 4.68, 21.978], [1.32, 3.928, 16.328], [5.097, 9.657, 17.549], [7.431, 2.93, 23.072], [3.444, 6.406, 21.498], [8.591, 6.569, 19.412], [3.907, 9.804, 19.267], [10.103, 8.175, 21.989], [3.437, 9.929, 21.502], [3.438, 2.916, 21.492], [3.476, 4.663, 23.452], [10.103, 1.178, 21.984], [1.036, 1.178, 23.515], [1.033, 4.678, 23.51], [7.434, 9.927, 23.08], [3.644, -0.064, 16.048], [2.56, 8.323, 19.194], [0.715, 2.928, 21.694], [2.188, 9.923, 23.09], [6.287, 8.173, 23.504], [0.716, 9.925, 21.706], [6.542, 1.734, 16.963], [0.894, 4.399, 18.306], [6.282, 4.676, 23.502], [10.073, 2.329, 15.159], [8.723, 4.684, 23.443], [8.446, 1.295, 14.212], [5.027, 1.321, 13.354], [1.439, 8.105, 13.702], [7.322, 7.515, 16.234], [2.186, 6.419, 23.083], [3.486, 6.379, 19.283], [2.091, 1.075, 15.54], [4.846, 1.177, 21.982], [9.87, 8.212, 19.91], [6.284, 1.182, 23.505], [7.478, 1.027, 18.701], [2.328, 6.142, 15.034], [4.854, 8.171, 21.98], [8.608, 2.819, 19.282], [5.962, 9.926, 21.696], [5.186, 1.002, 15.435], [2.187, 2.924, 23.081], [5.968, 6.422, 21.682], [9.667, 6.313, 17.734], [0.736, 7.965, 18.314], [0.827, 8.108, 16.193], [7.851, 0.361, 15.918], [1.453, 6.122, 19.175], [9.635, 4.653, 19.82], [7.966, 5.304, 16.551], [6.91, 8.206, 11.717], [1.159, 1.292, 13.523], [4.731, 2.66, 17.432], [2.992, 4.645, 18.091], [9.101, 8.854, 15.612], [7.008, 5.994, 18.427], [0.426, 6.072, 13.185], [9.884, 3.067, 17.823], [0.712, 1.255, 17.356], [4.984, 3.318, 13.866], [9.919, 9.792, 17.738], [7.528, 8.434, 19.023], [3.493, 8.34, 12.798], [3.875, 4.754, 16.072]]}, "notes_on_the_results": {"known_limit": "Where our DFT code holds a lanthanide's 4f shell in the core, it uses pslibrary's PAW files with an added f projector. That projector was set by agreement with VASP, so a repeat in VASP isn't wholly independent. "}, "run_times": ["melt and quench of 2 cells with the learned potential PET-MAD, 64 runs (164 atoms): 3,929 to 6,379 s each on 4 vCPUs (AMD EPYC).", "r²SCAN relaxation in our DFT code, 128 runs (164 atoms): 197 to 1,053 s each on 16 vCPUs (AMD EPYC, Intel Xeon).", "HSE06 single point in our DFT code, 4 runs (164 atoms): 778 to 956 s each on 16 vCPUs (AMD EPYC, Intel Xeon)."]}